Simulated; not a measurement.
{"formula": "HfPtAu2", "space_group": "Pmmn", "property": "plasma frequency and Fermi velocity", "method": {"name": "r²SCAN", "program": "The DFT code and BoltzTraP2 26.3.1", "known_error": "In our tests on 28 metals, its plasma frequencies missed the measured ones by 13% in the median and were mostly too high, most of all in the magnets Fe and FeSn, at 1.7 and 2.6 times the measured."}, "notes": ["BoltzTraP2 interpolated the bands from 630 irreducible k-points. The sums over the Fermi surface are at 300 K, without spin–orbit coupling. The plasma frequency is Drude's, unscreened. All electrons are taken to have one mean free path λ, which isn't calculated. Correlations that make electrons heavier are left out."], "values": {"plasma_frequency_eV": 4.24, "rms_fermi_velocity_1e5_m_per_s": 5.58, "resistivity_times_mean_free_path_1e-16_ohm_m2": 17.8, "lowest_plasma_frequency_eV": 3.64, "highest_plasma_frequency_eV": 4.81, "resistivity_times_mean_free_path_along_best_axis_1e-16_ohm_m2": 14.0, "resistivity_times_mean_free_path_along_worst_axis_1e-16_ohm_m2": 24.3}, "structure": {"origin_choice": 2, "cell": {"a": 4.838, "b": 5.648, "c": 5.084}, "sites": [["Hf", "2a", 0.25, 0.25, 0.1372], ["Pt", "2b", 0.25, 0.75, 0.137], ["Au", "4e", 0.25, 0.5026, 0.6462]], "relaxed_in": "r²SCAN", "starting_structure": "a calculated one from the Alexandria database"}, "ground_state": {"method": "r²SCAN", "program": "dft", "energy_above_hull_meV_per_atom": 21, "magnetic_order": "none"}, "notes_on_the_results": {"notes": ["The plasma frequency is 4.81 eV along b, 4.19 along a and 3.64 along c, with a root mean square of 4.24. On their own k-mesh, these sums have 0.38 states per eV and atom at the Fermi level.", "The resistivity times λ is 14.0 × 10⁻¹⁶ Ω m² along b, 17.8 along a and 24.3 along c, with a harmonic mean of 17.8."]}, "run_times": {"this_property": ["r²SCAN single point with band energies (8 atoms, 336 k-points, bands at 100 k-points): 19 s on 4 vCPUs (AMD EPYC).", "r²SCAN single point with band energies, 4 runs (8 atoms, 336 k-points): from 9 s (bands at 250 k-points) to 19 s (bands at 320 k-points) on 16 vCPUs (AMD EPYC), summing to 62 s.", "BoltzTraP2, band interpolation and Boltzmann transport, 3 runs (8 atoms, 4 bands): from 5 s (250 irreducible k-points) to 7 s (630 irreducible k-points) on 4 vCPUs (AMD EPYC), summing to 18 s.", "Together these used 19 vCPU-minutes."]}}